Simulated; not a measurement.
{"title": "Later ligand exchange, on amorphous SiO₂ with 4.1 OH per nm²: first AlMe₃ monomer binds at O–H and loses Me as CH₄; and in this step the grafted group loses Me as CH₄ to another O–H", "sort": "later ligand exchange", "process": "Steps of this sort occur in a precursor's half-cycle of atomic layer deposition. These molecules and this surface are one of many combinations that were calculated for comparison, and need not be a working process.", "equation": "O–H* + O–AlMe₂* → (O)₂AlMe* + CH₄", "notation": "A star marks what is bound to the surface. The atoms before a grafted atom count the surface's hydrogens that its ligands have taken, and it may be bonded to more. Me is methyl.", "surface": "amorphous SiO₂ with 4.1 OH per nm², carrying the product of O–H* + AlMe₃ → O–AlMe₂* + CH₄. Its Al atom is bonded to one O and one OH of the face's own", "molecules": ["AlMe₃, trimethylaluminium (TMA)", "CH₄, methane"], "series": [{"series": "on several surfaces: first AlMe₃ monomer binds at X–H and loses Me as CH₄; and in this step the grafted group loses Me as CH₄ to another X–H", "what_changes": "the surface", "here": "amorphous SiO₂ with 4.1 OH per nm²"}, {"series": "on amorphous SiO₂ with 4.1 OH per nm²: first MMe₃ binds at O–H and loses Me as CH₄; and in this step the grafted group loses Me as CH₄ to another O–H", "what_changes": "the central atom M", "here": "Al"}, {"series": "on amorphous SiO₂ with 4.1 OH per nm²: first AlL₃ binds at O–H and loses L as HL; and in this step the grafted group loses L as HL to another O–H", "what_changes": "the ligand L", "here": "Me"}, {"series": "on amorphous SiO₂ with 4.1 OH per nm²: first a precursor of Al binds at O–H and loses Me as CH₄; and in this step the grafted group loses Me as CH₄ to another O–H", "what_changes": "the rest of the precursor", "here": "AlMe₃ monomer"}, {"series": "on amorphous SiO₂ with 4.1 OH per nm²: AlMe₃ monomer loses one Me after another, the first as it arrives from the gas", "what_changes": "the number of ligands already lost", "here": 1}], "method": {"slab": "The slab was cut from a glass that the learned potential PET-MAD-S 1.6 quenched from the melt, and that r²SCAN+rVV10 relaxed to zero stress. Its lower part is held, and the cut bonds there are capped with H or OH. That potential chose which silanols to condense, and annealed the top, and r²SCAN+rVV10 then chose among several forms. This is one patch of 1.5 nm² of one glass, whose sites differ from each other and from other patches'. It has strained small rings, and hollows about 5 Å deep. The first exchange was kept to silanols with another Si's within 3.2 Å, so that a second is in reach. For this record DFT relaxed all but the 34 held atoms of the slab's 109 (AlSi₂₉C₂H₁₇O₆₀), in a periodic cell of 12.05 by 12.04 Å at 91° (1.45 nm²) that is 25 Å high.", "dft": "Plane-wave PAW DFT in our DFT code, with a cutoff of 540 eV (around which the plane waves fade out), the Γ point alone, Gaussian smearing of 0.01 eV and a dipole correction. Each gas is one molecule in a box, at the same cutoff. Structures were converged on r²SCAN+rVV10's own forces, to 0.03 eV/Å unless a doubt says otherwise, by our optimiser, in which a learned potential only chooses the next point. Each energy is then a single point with a search for lower electronic states, magnetic ones included. The values in HSE06-D3(BJ), rev-vdW-DF2, RPBE and ωB97M-V are such single points on r²SCAN+rVV10's structures, and not those methods' own minima or saddles. RPBE has no dispersion term, so can put a state that dispersion binds, as it does a large adsorbed molecule, far too high. The values on a finer k-mesh are single points on the same structures. VASP 6.6.1 repeated r²SCAN+rVV10's single points, with its own PAW datasets and a cutoff of 600 eV.", "search": "Paths were searched with the potential PET-MAD (PET-MAD-S 1.6, learned from r²SCAN without spin), with D3(BJ) added. From 10 choices of reacting atoms it relaxed 212 poses with the bonds half made, tried to climb from 32 of them to saddles, and drove the bonds from 20 other starts, and found 46 paths, repeats included. The choices were of these sorts: at an OH bonded to one Al and one Si, with that group's own hydrogen; at an OH bonded to one Si, with that group's own hydrogen; at an OH bonded to one Al and one Si, with the proton of a neighbour, an OH bonded to one Si. A second learned potential made 174 further searches for saddles. 8 of the lowest paths were then tried in DFT. The record gives one that runs downhill from the gas if there is one, and otherwise the lowest, preferring those without side reactions. Each saddle has a negative curvature in DFT, and was followed down on both sides. A lower path, or another reaction altogether, may exist.", "clusters": "A value “on a cluster” is the slab's in ωB97M-V, plus the named method's less ωB97M-V's on C2H11AlO3Si, which is cut from each structure around the reacting atoms, with H on its 3 cut bonds. A gas is its own cluster. Those runs are our DFT code's, all-electron and scalar-relativistic, with the functionals in x2c-TZVPPall with added diffuse functions, and with no counterpoise correction. CCSD(T) is on restricted Hartree–Fock orbitals, with a frozen core and frozen natural orbitals, in x2c-TZVPPall, and MP2 adds the step to x2c-QZVPPall with diffuse functions, without extrapolating. Whatever the cluster leaves out, such as most of a molecule's binding by dispersion, stays the hybrid's. As a test of the cut, the change from r²SCAN+rVV10 to ωB97M-V in the barrier differs by 0.04 eV between cluster and slab, or 6% of that value.", "zero_point_terms": "They are harmonic, from the vibrations of 15 atoms at and around the reacting bonds, with all the others held. Each is for r²SCAN+rVV10's own states, and needn't suit a method whose value is between others."}, "known_errors": ["This sort of step missed our check against measurements. Against 4 measured apparent activation energies, of silanes with silica's OH and of water with Al–CH₃, with zero-point terms added, r²SCAN+rVV10 was off by 0.27 eV on average (31% of their mean size), and too low in 2. On the same structures the error was 0.26 eV (30%) in HSE06-D3(BJ), 0.28 eV (33%) in rev-vdW-DF2, 0.48 eV (56%) in RPBE. Of 5 differences over 0.3 eV between those cases, r²SCAN+rVV10 had the right sign in 3, and was off by 0.45 eV (55%) on average. One reference was measured in supercritical CO₂, and one is our slope through two measured rates. No barrier of a metal precursor, or on a nitride, was checked. As a rough test of energies, one molecule's ligand exchanges in r²SCAN+rVV10 released this share of a whole cycle's measured heat, which includes the film's condensation: 72% for Al₂O₃.", "In 97 random steps of this kind, searched with one potential, a second search with twice the tries found a path more than 0.1 eV lower, or one with no barrier, in 16, where barriers averaged 0.9 eV. Three slower ones hadn't ended, and neither search can find a mechanism that wasn't among its routes.", "On our structures, mostly of non-metals, VASP's single points repeated 133 of r²SCAN+rVV10's barriers to 0.008 eV on average (1% of their mean size), and 159 reaction energies to 0.012 eV (1%). A finer k-mesh moved such values by under 0.01 eV on average (under 1%), and by 0.17 eV at most.", "Energies are electronic ones, extrapolated to no smearing, with no zero-point, thermal or entropy terms and no spin–orbit coupling. They hold for this slab and coverage, and the slab's size wasn't varied for this case."], "doubts": ["Some of these results are doubtful; see the notes after them."], "reacting_bonds": {"site_and_mechanism": "at an OH bonded to one Al and one Si, with the proton of a neighbour, an OH bonded to one Si", "bonds_to_form": ["H95–C102"], "bonds_to_break": ["O94–H95", "Al101–C102"], "pairs_that_the_search_drew_together": ["H98–O94"], "bonds_free_to_break_or_stay": ["O96–H98"]}, "outcome": "One saddle was found on the path.", "values": [{"quantity": "barrier", "definition": "The energy of the saddle less that of the surface before the step. The path itself starts 0.52 eV above the latter, and no barrier between those two was calculated.", "eV": {"r²SCAN+rVV10": 0.57, "CCSD(T) on a cluster": 0.69, "HSE06-D3(BJ)": 0.61, "rev-vdW-DF2": 0.55, "RPBE": 0.64, "ωB97M-V": 0.67, "r²SCAN+rVV10 on a finer k-mesh": 0.57, "r²SCAN+rVV10 in VASP": 0.57}, "agreement": "The slab's 4 methods with dispersion span 0.12 eV, or 21% of r²SCAN+rVV10's value.", "zero_point_term_to_add_eV": {"r²SCAN+rVV10": -0.08}}, {"quantity": "reverse barrier", "definition": "The energy of the saddle less that of the path's end.", "eV": {"r²SCAN+rVV10": 1.59, "CCSD(T) on a cluster": 1.74, "HSE06-D3(BJ)": 1.58, "rev-vdW-DF2": 1.55, "RPBE": 1.53, "ωB97M-V": 1.71, "r²SCAN+rVV10 on a finer k-mesh": 1.59, "r²SCAN+rVV10 in VASP": 1.57}, "agreement": "The slab's 4 methods with dispersion span 0.16 eV, or 10% of r²SCAN+rVV10's value.", "zero_point_term_to_add_eV": {"r²SCAN+rVV10": -0.07}}, {"quantity": "reaction energy", "definition": "The energy of the products apart less that of the surface before the step. It's negative where the step releases energy. The surface after was relaxed from this path's end, and may not be in its lowest form.", "eV": {"r²SCAN+rVV10": -0.65, "CCSD(T) on a cluster": -0.71, "HSE06-D3(BJ)": -0.6, "rev-vdW-DF2": -0.71, "RPBE": -1.0, "ωB97M-V": -0.67, "r²SCAN+rVV10 on a finer k-mesh": -0.65, "r²SCAN+rVV10 in VASP": -0.63}, "agreement": "The slab's 4 methods with dispersion agree on the sign, and span 0.11 eV, or 17% of r²SCAN+rVV10's value. RPBE, without dispersion, has the same sign as r²SCAN+rVV10.", "zero_point_term_to_add_eV": {"r²SCAN+rVV10": -0.05}}, {"quantity": "reaction energy before anything leaves", "definition": "The energy of the path's end less that of the surface before the step.", "eV": {"r²SCAN+rVV10": -1.01, "CCSD(T) on a cluster": -1.05, "HSE06-D3(BJ)": -0.97, "rev-vdW-DF2": -1.0, "RPBE": -0.89, "ωB97M-V": -1.04, "r²SCAN+rVV10 on a finer k-mesh": -1.01, "r²SCAN+rVV10 in VASP": -1.01}, "agreement": "The slab's 4 methods with dispersion agree on the sign, and span 0.07 eV, or 7% of r²SCAN+rVV10's value. RPBE, without dispersion, has the same sign as r²SCAN+rVV10.", "zero_point_term_to_add_eV": {"r²SCAN+rVV10": -0.01}}, {"quantity": "desorption energy of what leaves", "definition": "The energy of the products apart less that of the path's end. It includes the surface's relaxation afterwards, and no barrier to it was searched for.", "eV": {"r²SCAN+rVV10": 0.37, "CCSD(T) on a cluster": 0.33, "HSE06-D3(BJ)": 0.37, "rev-vdW-DF2": 0.29, "RPBE": -0.11, "ωB97M-V": 0.37, "r²SCAN+rVV10 on a finer k-mesh": 0.37, "r²SCAN+rVV10 in VASP": 0.37}, "agreement": "The slab's 4 methods with dispersion agree on the sign, and span 0.08 eV, or 22% of r²SCAN+rVV10's value. RPBE, without dispersion, has the opposite sign to r²SCAN+rVV10.", "zero_point_term_to_add_eV": {"r²SCAN+rVV10": -0.04}}], "rate_constants": {"about": "log₁₀ of rates in s⁻¹ over one saddle at one site, by harmonic transition-state theory. Each takes its method's energies, and r²SCAN+rVV10's quantum vibrations of the atoms that the zero-point terms cover, with those under 50 cm⁻¹ raised to that. The spread is that of the methods with dispersion. It isn't the whole error, since tunnelling, other paths, anharmonic motion and the other atoms' entropy are left out. None is given where a barrier is too low for the theory, or from a molecule that the method binds by under 3kT. They haven't been checked against measurements, and aren't rates of growth or etching.", "tables": [{"of": "From the surface before the step over the saddle.", "rates": [{"celsius": 100, "log10_per_second": {"r²SCAN+rVV10": 5.7, "CCSD(T) on a cluster": 4.1, "HSE06-D3(BJ)": 5.2, "rev-vdW-DF2": 6.1, "RPBE": 4.9, "ωB97M-V": 4.4}, "spread_in_decades": 2.0}, {"celsius": 200, "log10_per_second": {"r²SCAN+rVV10": 7.1, "CCSD(T) on a cluster": 5.9, "HSE06-D3(BJ)": 6.7, "rev-vdW-DF2": 7.4, "RPBE": 6.5, "ωB97M-V": 6.1}, "spread_in_decades": 1.5}, {"celsius": 300, "log10_per_second": {"r²SCAN+rVV10": 8.0, "CCSD(T) on a cluster": 7.0, "HSE06-D3(BJ)": 7.7, "rev-vdW-DF2": 8.3, "RPBE": 7.5, "ωB97M-V": 7.2}, "spread_in_decades": 1.3}, {"celsius": 400, "log10_per_second": {"r²SCAN+rVV10": 8.7, "CCSD(T) on a cluster": 7.8, "HSE06-D3(BJ)": 8.4, "rev-vdW-DF2": 8.9, "RPBE": 8.2, "ωB97M-V": 8.0}, "spread_in_decades": 1.1}]}, {"of": "Backwards from the path's end over the saddle. The molecule can desorb instead, so this doesn't rank gases by how readily they react.", "rates": [{"celsius": 100, "log10_per_second": {"r²SCAN+rVV10": -9.2, "CCSD(T) on a cluster": -11.3, "HSE06-D3(BJ)": -9.2, "rev-vdW-DF2": -8.7, "RPBE": null, "ωB97M-V": -11.0}, "spread_in_decades": 2.6}, {"celsius": 200, "log10_per_second": {"r²SCAN+rVV10": -5.0, "CCSD(T) on a cluster": -6.7, "HSE06-D3(BJ)": -5.0, "rev-vdW-DF2": -4.6, "RPBE": null, "ωB97M-V": -6.4}, "spread_in_decades": 2.1}, {"celsius": 300, "log10_per_second": {"r²SCAN+rVV10": -2.3, "CCSD(T) on a cluster": -3.6, "HSE06-D3(BJ)": -2.3, "rev-vdW-DF2": -1.9, "RPBE": null, "ωB97M-V": -3.4}, "spread_in_decades": 1.7}, {"celsius": 400, "log10_per_second": {"r²SCAN+rVV10": -0.3, "CCSD(T) on a cluster": -1.5, "HSE06-D3(BJ)": -0.3, "rev-vdW-DF2": -0.1, "RPBE": null, "ωB97M-V": -1.3}, "spread_in_decades": 1.4}]}]}, "notes": ["A separate search over sites and conformers found no product of this equation alone that lies more than 0.05 eV below this path's."], "states": {"about": "All of these are r²SCAN+rVV10's, unless a key names another method. An atom's number is its place in the cell, and a bonded neighbour is any atom within about 1.3 times the sum of the covalent radii, which at a saddle can be a mere contact. Energies count from the surface before the step, with any arriving gas far away. An imaginary wavenumber is from DFT's curvature along a direction that the optimiser's model gave, so its size is a lower limit. Stiff vibrations are the harmonic ones above 1300 cm⁻¹, of the atoms around the reacting bonds alone. A slab's gap and edges are those of the whole thin slab at its k-points, surface states and underside included, so they aren't the material's own. Where a molecule has no bound empty level, its LUMO is a state of its box. The dipole is the whole cell's, and is positive where its positive end is on top.", "in_order": [{"state": "the surface before the step", "is": "a minimum", "energy_eV": 0.0, "lengths_Å": {"H95–C102": 4.62, "O94–H95": 0.97, "Al101–C102": 1.94, "H98–O94": 3.27, "O96–H98": 0.98}, "bonded_neighbours_Å": {"O94": "H95 0.97, Si72 1.59", "H95": "O94 0.97", "O96": "H98 0.98, Si72 1.65, Al101 1.94", "H98": "O96 0.98", "Al101": "O97 1.75, O96 1.94, C102 1.94, C106 1.97", "C102": "H104 1.09, H105 1.09, H103 1.09, Al101 1.94"}, "bader_charges_e": {"O94": -1.49, "H95": 0.66, "O96": -1.54, "H98": 0.66, "Al101": 2.47, "C102": -0.74}, "gap_eV": {"r²SCAN+rVV10": 4.33, "HSE06-D3(BJ)": 5.19}, "band_edges_from_the_vacuum_eV": {"r²SCAN+rVV10": {"highest_filled": -6.46, "lowest_empty": -2.13}, "HSE06-D3(BJ)": {"highest_filled": -7.1, "lowest_empty": -1.91}}, "dipole_e_Å": -0.66}, {"state": "the path's start", "is": "a minimum", "energy_eV": 0.52, "lengths_Å": {"H95–C102": 2.17, "O94–H95": 0.98, "Al101–C102": 2.01, "H98–O94": 1.03, "O96–H98": 3.64}}, {"state": "the saddle", "is": "a saddle", "energy_eV": 0.57, "lengths_Å": {"H95–C102": 1.69, "O94–H95": 1.06, "Al101–C102": 2.06, "H98–O94": 0.99, "O96–H98": 3.55}, "angles_deg": {"O94–H95–C102": 162, "Al101–C102–H95": 84}, "imaginary_wavenumber_per_cm": 288, "bonded_neighbours_Å": {"O94": "H98 0.99, H95 1.06, Si72 1.73", "H95": "O94 1.06", "O96": "Si72 1.57, Al101 1.80", "H98": "O94 0.99", "Al101": "O97 1.75, O96 1.80, C106 1.95, C102 2.06", "C102": "H105 1.10, H103 1.10, H104 1.10, Al101 2.06"}, "bader_charges_e": {"O94": -1.41, "H95": 0.62, "O96": -1.68, "H98": 0.69, "Al101": 2.5, "C102": -0.75}, "gap_eV": {"r²SCAN+rVV10": 4.46, "HSE06-D3(BJ)": 5.32}, "dipole_e_Å": -0.69}, {"state": "the path's end", "is": "a minimum", "energy_eV": -1.01, "lengths_Å": {"H95–C102": 1.09, "O94–H95": 2.68, "Al101–C102": 2.74, "H98–O94": 0.97, "O96–H98": 3.5}, "bonded_neighbours_Å": {"O94": "H98 0.97, Si72 1.61", "H95": "C102 1.09", "O96": "Si72 1.61, Al101 1.71", "H98": "O94 0.97", "Al101": "O97 1.70, O96 1.71, C106 1.92", "C102": "H104 1.09, H103 1.09, H95 1.09, H105 1.09"}, "bader_charges_e": {"O94": -1.49, "H95": 0.01, "O96": -1.69, "H98": 0.65, "Al101": 2.49, "C102": -0.1}, "gap_eV": {"r²SCAN+rVV10": 6.09, "HSE06-D3(BJ)": 7.01}, "dipole_e_Å": -0.34}, {"state": "the surface after the step", "is": "a minimum", "lengths_Å": {"H98–O94": 0.97, "O96–H98": 3.5}, "stiff_vibrations_per_cm": [1442, 1447, 3030, 3102, 3125, 3605], "bonded_neighbours_Å": {"O94": "H98 0.97, Si72 1.61", "O96": "Si72 1.61, Al101 1.70", "H98": "O94 0.97", "Al101": "O97 1.69, O96 1.70, C106 1.92"}, "bader_charges_e": {"O94": -1.49, "O96": -1.69, "H98": 0.65, "Al101": 2.48}, "gap_eV": {"r²SCAN+rVV10": 6.24, "HSE06-D3(BJ)": 7.2}, "band_edges_from_the_vacuum_eV": {"r²SCAN+rVV10": {"highest_filled": -7.93, "lowest_empty": -1.69}, "HSE06-D3(BJ)": {"highest_filled": -8.73, "lowest_empty": -1.53}}, "dipole_e_Å": -0.23}, {"state": "the leaving gas", "is": "a molecule of CH₄", "lengths_Å": {"H95–C102": 1.09}, "bonded_neighbours_Å": {"H95": "C102 1.09", "C102": "H104 1.09, H95 1.09, H105 1.09, H103 1.09"}, "bader_charges_e": {"H95": -0.01, "C102": 0.02}, "homo_lumo_gap_eV": {"r²SCAN+rVV10": 9.74, "HSE06-D3(BJ)": 10.18}}]}, "structures": {"about": "Positions in Å of the reacting groups and the atoms that hold them, with the vacuum along +z. The slab is periodic in its plane, so two bonded atoms may be printed a cell apart. The minima and saddles are r²SCAN+rVV10's.", "the path's start": "Si72 8.36 6.46 14.69; O94 7.21 7.65 15.28; H95 6.37 7.27 15.59; O96 8.36 5.29 15.73; O97 7.27 2.81 16.16; H98 7.15 8.65 15.05; Al101 7.05 4.48 16.69; C102 5.39 5.37 15.98; H103 5.15 6.33 16.46; H104 4.51 4.77 16.20; H105 5.36 5.51 14.89; C106 7.39 4.69 18.60", "the saddle": "Si72 8.39 6.36 14.65; O94 7.19 7.37 15.37; H95 6.43 6.73 15.76; O96 8.45 5.11 15.60; O97 7.13 2.81 16.17; H98 6.98 8.31 15.15; Al101 7.13 4.48 16.65; C102 5.41 5.40 15.99; H103 4.90 6.32 16.32; H104 4.82 4.65 16.53; H105 5.15 5.25 14.93; C106 7.47 4.79 18.55", "the path's end": "Si72 8.24 6.55 14.73; O94 7.13 7.54 15.33; H95 5.22 5.72 15.80; O96 8.29 5.25 15.67; O97 7.27 2.74 16.18; H98 7.09 8.49 15.11; Al101 7.16 4.38 16.61; C102 4.96 4.94 15.08; H103 4.28 5.41 14.36; H104 4.46 4.10 15.56; H105 5.82 4.59 14.50; C106 6.43 4.99 18.28"}, "notes_on_the_results": {"doubts": ["The path's start lies 0.52 eV above the surface before the step. No path up to it was converged, so a higher saddle may lie there.", "The path starts where O96–H98 parted already. No path up to there was converged, so a higher saddle may come first."]}, "run_times": ["search for the lowest product with the learned potential PET-MAD and D3(BJ), 2 runs (109 to 114 atoms): 777 to 833 s each on 16 vCPUs (AMD EPYC).", "first guesses at the step's saddles with the learned potential PET-MAD and D3(BJ), 2 runs (109 to 114 atoms): 611 to 813 s each on 16 vCPUs (AMD EPYC).", "relaxations with a learned potential, and not DFT, 2 runs (104 to 109 atoms): 18 to 54 s each on one shared H100.", "checks of the proposed structures with the learned potential PET-MAD and D3(BJ), 3 runs (109 to 114 atoms): 51 to 194 s each on 8 vCPUs (AMD EPYC, Intel Xeon).", "r²SCAN+rVV10 relaxation in our DFT code, with the learned potential PET-MAD choosing the steps, 11 runs (101 to 109 atoms): 43 to 123 s each on 16 vCPUs (AMD EPYC).", "r²SCAN+rVV10 single point in our DFT code, with a search for lower electronic states, 17 runs (101 to 109 atoms): 40 to 319 s each on 16 vCPUs (AMD EPYC, Intel Xeon).", "r²SCAN+rVV10 relaxation of a molecule in our DFT code, with the learned potential PET-MAD choosing the steps, 3 runs (5 to 13 atoms): 21 to 31 s each on 8 vCPUs (AMD EPYC).", "r²SCAN+rVV10 single point of a molecule in our DFT code, with a search for lower electronic states, 4 runs (5 to 13 atoms): 20 to 34 s each on 8 vCPUs (AMD EPYC).", "search for the step's paths with the learned potential PET-MAD and D3(BJ) (109 atoms): 5,538 s on 16 vCPUs (AMD EPYC).", "searches for saddles and their ends with a learned potential, and not DFT, 3 runs (109 atoms): 32 to 97 s each on one shared H100.", "r²SCAN+rVV10 search for saddles and their ends in our DFT code, with the learned potential PET-MAD choosing the steps (109 atoms): 2,484 s on 16 vCPUs (AMD EPYC).", "rev-vdW-DF2 single point of a molecule in our DFT code, with a search for lower electronic states (5 atoms): 14 s on 8 vCPUs (AMD EPYC).", "RPBE single point of a molecule in our DFT code, with a search for lower electronic states (5 atoms): 14 s on 8 vCPUs (AMD EPYC).", "HSE06-D3(BJ) single point of a molecule in our DFT code, with a search for lower electronic states (5 atoms): 14 s on 8 vCPUs (AMD EPYC).", "ωB97M-V single point of a molecule in our DFT code, with a search for lower electronic states (5 atoms): 35 s on 8 vCPUs (AMD EPYC).", "rev-vdW-DF2 single point in our DFT code, with a search for lower electronic states (109 atoms): 53 s on 16 vCPUs (AMD EPYC).", "RPBE single point in our DFT code, with a search for lower electronic states (109 atoms): 27 s on 16 vCPUs (AMD EPYC).", "HSE06-D3(BJ) single point in our DFT code, with a search for lower electronic states (109 atoms): 17 s on one H200.", "ωB97M-V single point in our DFT code, with a search for lower electronic states (109 atoms): 23 s on one H200.", "rev-vdW-DF2 single points on 3 structures in our DFT code, with a search for lower electronic states (109 atoms): 124 s on 16 vCPUs (AMD EPYC).", "RPBE single points on 3 structures in our DFT code, with a search for lower electronic states (109 atoms): 78 s on 16 vCPUs (AMD EPYC).", "HSE06-D3(BJ) single points on 3 structures in our DFT code, with a search for lower electronic states (109 atoms): 49 s on one H200.", "ωB97M-V single points on 3 structures in our DFT code, with a search for lower electronic states (109 atoms): 83 s on one H200.", "r²SCAN+rVV10 single points on 3 structures in our DFT code, with a search for lower electronic states (109 atoms): 426 s on 16 vCPUs (AMD EPYC).", "r²SCAN+rVV10 force constants by finite differences in our DFT code, 4 runs (104 to 109 atoms): 477 to 849 s each on 16 vCPUs (AMD EPYC).", "r²SCAN+rVV10 force constants by finite differences in our DFT code (5 atoms): 68 s on 8 vCPUs (AMD EPYC).", "single points of a molecule or a capped cluster in HSE06-D3(BJ), ωB97M-V, r²SCAN+rVV10, in a triple-zeta basis, in our DFT code, 5 runs (5 to 18 atoms): 3 to 9 s each on 8 vCPUs (AMD EPYC).", "CCSD(T) of a molecule or a capped cluster in a triple-zeta basis, with MP2 in a quadruple-zeta one, in our DFT code, 4 runs (13 to 18 atoms): 30 to 62 s each on 16 vCPUs (AMD EPYC).", "CCSD(T) of a molecule or a capped cluster in a triple-zeta basis, with MP2 in a quadruple-zeta one, in our DFT code (5 atoms): 7 s on 8 vCPUs (Intel Xeon)."]}